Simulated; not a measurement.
{"formula": "Sr2CaMoN4", "space_group": "Pmn2_1", "property": "electronic permittivity and Born charges", "method": {"name": "HSE06 perturbation theory, with the ions held, on the structure from r²SCAN", "program": "dft", "known_error": "In our tests of HSE06 on 19 crystals without moments, the electronic permittivity was typically 2% from the measured one, and at worst 35% too low."}, "notes": ["The indices and the reflectance, at normal incidence, hold well below the gap and above the vibrations, and the polarisability is by Clausius and Mossotti's relation. A single permittivity is a mean over directions, and the single index and the reflectance follow from the mean electronic permittivity. The principal indices are listed lowest first, and the birefringence is their spread.", "Tensors have x along a and y in the plane of a and b, and a Born tensor is that of the atom at its site's listed position, with a row for each direction of the field. An element's sites are numbered in the structure's order.", "The structure's stability wasn't tested in HSE06.", "The remaining notes are on the crystal's structure and ground state.", "The gap in r²SCAN is typically 20 to 30% too narrow, by our tests."], "caution": "The crystal's structure or ground state is in some doubt; see the notes after the results.", "values": {"electronic_permittivity": 4.6, "refractive_index": 2.15, "principal_refractive_indices": [2.119, 2.158, 2.159], "birefringence": 0.04, "reflectance_below_the_gap": 0.133, "electronic_polarisability_Å3_per_formula_unit": 19.2, "electronic_permittivity_tensor": [[4.66, 0, 0], [0, 4.49, 0], [0, 0, 4.66]], "born_charges_e": [{"site": "Sr", "mean": 2.35, "tensor": [[2.12, 0.34, 0], [-0.18, 2.58, 0.08], [0.38, 0.3, 2.36]]}, {"site": "Ca", "mean": 2.34, "tensor": [[2.66, 0, 0], [0, 1.82, 0.03], [0, 0.58, 2.53]]}, {"site": "Mo", "mean": 3.41, "tensor": [[3.79, 0, 0], [0, 3.13, -0.22], [0, -0.12, 3.3]]}, {"site": "N1", "mean": -2.57, "tensor": [[-1.61, 0, 0], [0, -4.04, 0.67], [0, 1.0, -2.07]]}, {"site": "N2", "mean": -2.54, "tensor": [[-1.74, 0, 0], [0, -1.3, -0.07], [0, -0.13, -4.57]]}, {"site": "N3", "mean": -2.67, "tensor": [[-3.67, -1.3, -0.54], [-0.93, -2.39, -0.22], [-0.71, -0.41, -1.96]]}]}, "structure": {"cell": {"a": 7.679, "b": 6.891, "c": 5.567}, "sites": [["Sr", "4b", 0.2437, 0.1753, 0], ["Ca", "2a", 0, 0.3581, 0.4923], ["Mo", "2a", 0, 0.6703, 0.9641], ["N", "2a", 0, 0.411, 0.0662], ["N", "2a", 0, 0.6623, 0.6357], ["N", "4b", 0.2098, 0.8035, 0.0379]], "relaxed_in": "r²SCAN", "starting_structure": "a calculated one from the Alexandria database"}, "ground_state": {"method": "r²SCAN", "program": "dft", "energy_above_hull_meV_per_atom": 67, "magnetic_order": "none"}, "notes_on_the_results": {"notes": ["The remaining notes are on the crystal's structure and ground state.", "In a separate calculation of its elastic constants at 0 K, a strain lowered the structure's energy, so it came out mechanically unstable. These values are for it undistorted."]}, "run_times": {"this_property": ["HSE06 single point (16 atoms, 16 k-points): 21 s on 16 vCPUs (Intel Xeon).", "HSE06 DFPT permittivity and Born charges with their ground state (16 atoms, 16 k-points, further k-points of its own for the field's response): 85 s on 16 vCPUs (Intel Xeon).", "Together these used 28 vCPU-minutes."]}}